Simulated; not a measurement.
{"formula": "Hf3Ag", "space_group": "Pm-3n", "property": "electric field gradients and quadrupole couplings", "method": {"name": "r²SCAN", "program": "dft", "known_error": "In our tests on 74 crystals, 83 quadrupole couplings of various elements lay typically 10% from the measured ones, and within 25% four times in five, though small ones can be far off."}, "notes": ["The gradients are for atoms at rest. Vzz is the tensor's principal value of largest size. A coupling is the size of eQVzz/h, for the isotope's tabulated quadrupole moment Q (Stone, IAEA, INDC(NDS)-0833, 2021).", "Spin–orbit coupling is left out, which can move the gradients at and beside Hf. In our tests it moved some heavy elements' by next to nothing, and Bi's in Bi₂Se₃ by over half."], "values": {"sites": {"Hf": {"Vzz_1e21_V_per_m2": 24.3, "asymmetry": 0.0, "Vzz_axis": "along ⟨100⟩ (towards a neighbouring Hf)", "isotope": "177Hf", "quadrupole_coupling_size_MHz": 1982, "highest_NQR_line_MHz": 425}, "Ag": {"Vzz_1e21_V_per_m2": 0.0}}}, "structure": {"cell": {"a": 5.477}, "sites": [["Hf", "6c", 0.25, 0, 0.5], ["Ag", "2a", 0, 0, 0]], "relaxed_in": "r²SCAN", "starting_structure": "a guess, made by putting other elements into a known structure and scaling its cell"}, "ground_state": {"method": "r²SCAN", "program": "dft", "energy_above_hull_meV_per_atom": 151, "magnetic_order": "none"}, "notes_on_the_results": {"notes": ["Among the atoms of Hf, Vzz lies along 3 different directions."]}, "run_times": {"this_property": ["r²SCAN single point with electric field gradients, 2 runs (8 atoms): 15 s (1,372 k-points) and 23 s (2,916 k-points) on 4 vCPUs (AMD EPYC)."]}}